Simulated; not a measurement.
{"formula": "HgCl", "space_group": "I4/mmm", "property": "the gap and the moments in a hybrid functional", "method": {"name": "a hybrid functional, starting from the crystal as relaxed in r²SCAN+rVV10", "program": "dft", "settings": {"hybrid": "B3LYP"}, "run_in": "B3LYP", "as_run": ["The DFT code calculated the crystal as relaxed in r²SCAN+rVV10, with no atom moved, in B3LYP, which has 20% exact exchange at every range, with parameters fitted to molecules."], "in_general": "Bands and any moments are made self-consistent in the hybrid from the ground state's magnetic order, with atoms held and without spin–orbit coupling. The less a crystal screens, the more exact exchange it needs. In our tests against 125 nonmagnetic solids' measured gaps, HSE06 was mostly nearer where PBE0 gave under 5 eV, which averaged 0.5 too wide. PBE0 was nearer above. Beyond 6.5 eV both fell short. The DFT code gives the levels and the moments, and our own scripts find the band edges among them."}, "notes": ["The DFT code calculated the crystal as relaxed in r²SCAN+rVV10, with no atom moved, in B3LYP, which has 20% exact exchange at every range, with parameters fitted to molecules."], "structure": {"cell": {"a": 4.411, "c": 11.014}, "sites": [["Hg", "4e", 0, 0, 0.1161], ["Cl", "4e", 0, 0, 0.3389]], "relaxed_in": "r²SCAN+rVV10", "starting_structure": "a measured one from the Crystallography Open Database"}, "values": {"band_gap_by_B3LYP_in_eV": 3.6}, "notes_on_the_results": {"notes": ["Band gap (B3LYP): 3.60 eV, indirect, from the zone-boundary point k = (0.5, 0, 0.5) to a point near k = (0, 0, 0.67). The least direct gap is 4.21 eV, at a point near k = (0, 0, 0.85). r²SCAN+rVV10's own gap is 2.67 eV, and its least direct gap is 3.36 eV. Here k is in the reciprocal axes of the conventional cell."]}, "run_times": {"this_calculation": ["B3LYP single point with band energies (4 atoms, 75 k-points, bands at 5 k-points): 14 s on 16 vCPUs (AMD EPYC)."]}}